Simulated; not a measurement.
{"formula": "La4NS3", "space_group": "Cmmm", "property": "plasma frequency and Fermi velocity", "method": {"name": "r²SCAN", "program": "The DFT code and BoltzTraP2 26.3.1", "known_error": "In our tests on 28 metals, its plasma frequencies missed the measured ones by 13% in the median and were mostly too high, most of all in the magnets Fe and FeSn, at 1.7 and 2.6 times the measured."}, "notes": ["BoltzTraP2 interpolated the bands from 1233 irreducible k-points. The sums over the Fermi surface are at 300 K, without spin–orbit coupling. The plasma frequency is Drude's, unscreened. All electrons are taken to have one mean free path λ, which isn't calculated. Correlations that make electrons heavier are left out."], "values": {"plasma_frequency_eV": 3.18, "rms_fermi_velocity_1e5_m_per_s": 4.58, "resistivity_times_mean_free_path_1e-16_ohm_m2": 24.0, "lowest_plasma_frequency_eV": 3.08, "highest_plasma_frequency_eV": 3.33, "resistivity_times_mean_free_path_along_best_axis_1e-16_ohm_m2": 21.0, "resistivity_times_mean_free_path_along_worst_axis_1e-16_ohm_m2": 26.3}, "structure": {"cell": {"a": 8.234, "b": 11.515, "c": 4.019}, "sites": [["La", "4g", 0.2804, 0, 0], ["La", "4j", 0, 0.2672, 0.5], ["N", "2c", 0.5, 0, 0.5], ["S", "2d", 0, 0, 0.5], ["S", "4e", 0.25, 0.25, 0]], "relaxed_in": "r²SCAN", "starting_structure": "a calculated one from the Alexandria database"}, "ground_state": {"method": "r²SCAN", "program": "dft", "energy_above_hull_meV_per_atom": 35, "magnetic_order": "none"}, "notes_on_the_results": {"notes": ["The plasma frequency is 3.33 eV along a, 3.11 along c and 3.08 along b, with a root mean square of 3.18. On their own k-mesh, these sums have 0.44 states per eV and atom at the Fermi level.", "The resistivity times λ is 21.0 × 10⁻¹⁶ Ω m² along a, 25.3 along c and 26.3 along b, with a harmonic mean of 24.0."]}, "run_times": {"this_property": ["r²SCAN single point with band energies (8 atoms, 240 k-points, bands at 74 k-points): 31 s on 4 vCPUs (Intel Xeon).", "r²SCAN single point with band energies, 6 runs (8 atoms, 240 k-points): from 12 s to 23 s (both of those: bands at 320 k-points) on 16 vCPUs (AMD EPYC), summing to 1.7 min.", "BoltzTraP2, band interpolation and Boltzmann transport, 4 runs (8 atoms, 4 bands): from 3 s (74 irreducible k-points) to 8 s (1,233 irreducible k-points) on 4 vCPUs (Intel Xeon), summing to 17 s.", "Together these used 30 vCPU-minutes."]}}